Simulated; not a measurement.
{"formula": "K6NiSi2O8", "space_group": "P-1", "property": "Bader charges", "method": {"name": "r²SCAN+U (U = 2.4 eV on Ni), with Bader's analysis of the density", "program": "our DFT code", "known_error": "In our tests on over 100 crystals, our DFT code's and VASP's mean charges of an element differed by 0.01 e in the median, and by about 0.3 e at most, in perchlorates, where our DFT code's match a calculation with all the electrons."}, "notes": ["Sites are numbered by element in the order of the structure's list, and are given only where an element's atoms differ by 0.05 e or more.", "A Bader charge is not an oxidation state: in a salt it's usually smaller, and in an alloy it also counts how the atoms share the space.", "Our own script averages the atoms' charges, and gives any maximum of the density on a bond between two like atoms of a non-metal or metalloid to those atoms.", "The remaining notes are on the crystal's structure and ground state.", "In a compound of low-spin Fe, Co or Ni without moments, the gap in r²SCAN+U can be too wide as well as too narrow."], "structure": {"cell": {"a": 6.167, "b": 6.663, "c": 7.437, "alpha": 83.86, "beta": 87.76, "gamma": 69.6}, "sites": [["K", "2i", 0.2011, 0.1955, 0.5261], ["K", "2i", 0.2729, 0.3077, 0.0533], ["K", "2i", 0.3428, 0.6662, 0.3366], ["Ni", "1a", 0, 0, 0], ["Si", "2i", 0.2181, 0.7433, 0.7699], ["O", "2i", 0.02, 0.0374, 0.2473], ["O", "2i", 0.1684, 0.5364, 0.7104], ["O", "2i", 0.2466, 0.734, 0.993], ["O", "2i", 0.4367, 0.7785, 0.6614]], "relaxed_in": "r²SCAN+U (U = 2.4 eV on Ni)", "starting_structure": "a guess, made by putting other elements into another crystal's structure, and relaxing or resizing it with learned potentials"}, "values": {"mean_charges_e": {"K": 0.84, "Ni": 0.95, "Si": 3.27, "O": -1.57}, "charges_of_unlike_sites_e": {"O1": -1.5, "O2": -1.65, "O3": -1.5, "O4": -1.64}, "mean_basin_volumes_Å3": {"K": 19.7, "Ni": 13.9, "Si": 2.9, "O": 17.9}}, "ground_state": {"method": "r²SCAN+U", "program": "our DFT code", "energy_above_hull_meV_per_atom": 27, "magnetic_order": "none"}, "run_times": {"this_property": ["Our DFT code, r²SCAN+U single point with Bader charges (17 atoms, 144 k-points): 37 s on 16 vCPUs (Intel Xeon)."]}}